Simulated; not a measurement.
{"formula": "Tl5BiS4", "space_group": "C2/m", "property": "refractive index and optical absorption", "method": {"name": "r²SCAN+rVV10 by independent particles, moved to HSE06's gap, without excitons, local fields, phonons or spin–orbit coupling", "program": "dft", "known_error": "In our tests on 54 crystals with direct gaps over 1.2 eV, it missed the refractive index measured below the gap by 3% on average, while Abbe numbers were about a quarter too high, and absorption near the edge was often only half the measured."}, "notes": ["If p, d or f levels of Tl and Bi form a band edge, spin–orbit coupling mixes them, which can brighten a weak or forbidden transition, though not one that parity forbids, and can shrink the spread between polarisations.", "The onsets share the error of HSE06's gap. In our tests on 56 compounds of Tl, Pb or Bi, HSE06 without spin–orbit coupling missed the measured gap by 0.5 eV on average, and was usually too wide.", "Coordinates of k are in the reciprocal axes of the conventional cell.", "The remaining notes are on the crystal's structure and ground state.", "Without spin–orbit coupling, the gap in r²SCAN+rVV10 of a compound of Pb, Bi or Po can be far wider than the real one, as it is in PbTe and Bi₂Te₃.", "With spin–orbit coupling a gap in r²SCAN+rVV10 is usually too narrow, so it needn't be nearer the real one than the gap without."], "caution": "Some of these results are doubtful; see the notes after them.", "structure": {"cell": {"a": 17.992, "b": 4.122, "c": 8.269, "beta": 111.9}, "sites": [["Tl", "2a", 0, 0, 0], ["Tl", "4i", 0.3014, 0, 0.1897], ["Tl", "4i", 0.3459, 0, 0.7121], ["Bi", "2c", 0, 0, 0.5], ["S", "4i", 0.1619, 0, 0.5354], ["S", "4i", 0.4664, 0, 0.2477]], "relaxed_in": "r²SCAN+rVV10", "starting_structure": "a calculated one from the Alexandria database"}, "values": {"refractive_index_at_long_wavelengths": 3.41, "electronic_permittivity": 11.7, "refractive_index_at_589_nm": 4.33, "refractive_index_at_589_nm_by_polarisation": {"at 34° from c": 4.15, "along b": 4.36, "at 56° from a": 4.46}, "birefringence_at_long_wavelengths": 0.049, "birefringence_at_589_nm": 0.304, "abbe_number": null, "onset_of_direct_absorption_at_1_per_μm_eV": 1.39, "onset_above_band_gap_eV": 0.55, "onset_of_direct_absorption_at_10_per_μm_eV": 2.01, "direct_absorption_at_589_nm_per_μm": 13, "efficiency_of_an_ideal_solar_cell_0.5_μm_thick_by_direct_absorption_percent": 18.7}, "ground_state": {"method": "r²SCAN+rVV10", "program": "dft", "energy_above_hull_meV_per_atom": 22, "magnetic_order": "none"}, "notes_on_the_results": {"notes": ["Every transition is moved up by 0.25 eV, which makes the least direct gap 1.05 eV, as in HSE06. The band gap in HSE06 is 0.84 eV, and without phonons nothing is absorbed between the two.", "The transition across r²SCAN+rVV10's least direct gap, at the zone-boundary point k = (0.5, 0.5, 0), is weak: its Kane energy 2|p|²/m is 0.51 eV, as a mean over polarisations. The first transition at that point whose mean Kane energy is 1 eV or more lies 0.90 eV higher.", "Direct absorption that is under 1 per μm, but can still matter in a thick piece, begins at the least direct gap of 1.05 eV.", "Some polarisation reaches 1 per μm at 1.11 eV, and at 1.58 eV all of them do, a spread of 0.47 eV. The first polarisation lies at 56° from a and the last along b, 90° apart. In between, the strongest absorption falls back to 1.6 per μm, at 1.36 eV.", "Up to 8 eV, the mean ε₂, smoothed by 0.1 eV, has a peak of 20 at 3.4 eV.", "Light of 589 nm lies above the direct gap, so the index there is the real part of a complex one, which we haven't tested and which can change fast with the wavelength. The mean index rises by 0.1643 from 656 to 486 nm, for an Abbe number of 20.2, which doesn't count, since the crystal absorbs at or near those wavelengths.", "Sunlight (AM1.5G) offers 52.4 mA/cm² above the band gap of 0.84 eV, of which a film 500 nm thick on a mirror, with no reflection at its front, absorbs 37.1 by direct transitions. With only the radiative loss of a perfect absorber with that gap, a film's efficiency would be 18.7%.", "Spin–orbit coupling, which is left out, narrows the least direct gap by 0.30 eV, and may move the onsets by as much. A solar cell's efficiency could be far from this one."]}, "run_times": {"this_property": ["HSE06 single point with band energies (10 atoms, 80 k-points, bands at 7 k-points): 17 s on 16 vCPUs (AMD EPYC).", "r²SCAN+rVV10 single point with independent-particle optics (10 atoms, 135 k-points, 103 bands, k·p interpolation between the k-points): 34 s on 16 vCPUs (Intel Xeon).", "r²SCAN+rVV10 single point with independent-particle optics (10 atoms, 135 k-points, 1 k-point for the optics, 17 empty bands): 20 s on 16 vCPUs (AMD EPYC).", "Together these used 19 vCPU-minutes."]}}